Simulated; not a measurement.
{"formula": "Zn2Ga4Al", "space_group": "R-3m", "property": "orbital make-up of the electronic states", "method": {"name": "r²SCAN, with Löwdin's projections of the states", "program": "our DFT code", "known_error": "In our tests on 61 crystals, our DFT code and VASP agreed within 0.05 eV on a centre and 1 point on a share nine times in ten, but another choice of orbitals often changes a share by 10 to 60% of itself, and typically moves a centre by 0.1 eV, or by 0.3 for an early metal's d and 0.7 for a metal's p."}, "notes": ["Our DFT code projects the states on free atoms' orbitals, made orthogonal by Löwdin's method, and our own script averages over energy, so counts and shares are approximate.", "A shell's centre is the mean energy of the middle 80% of its filled states, over all its element's atoms, and its marks are the means around their 10% and 90% points. Its count includes its share of the bonds, so a formally empty shell has one too.", "In our tests against measurement (in arXiv:1505.05245 and arXiv:2007.11150), r²SCAN put the d states of Zn and Cd 1.6 to 3.2 eV too high.", "Energies are from the Fermi level, and states are counted down to −17 eV. A shell may have gaps between its marks, so its centre is a mean and needn't be a level. Weight in a distant band can pull a mark far out, and the centre too.", "Densities of states are of both spins, and are converged to about 5%, except beside narrow peaks and in dips. Those at the Fermi level are averaged over about 0.1 eV, so beside a steep edge they take in its tail.", "The rest of the states lies in shells that aren't named, such as most elements' outer s, or in no orbital, as between the atoms. Most metals' empty p shells aren't projected on, so their neighbours' counts and shares take in part of that weight."], "values": {"filled_shells": {"Zn 3d": {"electrons_per_atom": 10.0, "centre_eV": -7.61, "lower_mark_eV": -8.0, "upper_mark_eV": -7.2}, "Ga 4s": {"electrons_per_atom": 1.3, "centre_eV": -5.48, "lower_mark_eV": -10.3, "upper_mark_eV": -1.1}, "Ga 4p": {"electrons_per_atom": 2.1, "centre_eV": -4.38, "lower_mark_eV": -9.2, "upper_mark_eV": -0.7}, "Al 3p": {"electrons_per_atom": 1.9, "centre_eV": -4.91, "lower_mark_eV": -9.9, "upper_mark_eV": -0.9}}, "states_at_the_fermi_level_per_eV_per_atom": 0.37, "mean_states_per_eV_per_atom_in_ranges_from_the_fermi_level": {"−1.5 to 0 eV": 0.34, "−0.3 to 0 eV": 0.34, "0 to 0.3 eV": 0.39, "0 to 1.5 eV": 0.35}, "shares_at_the_fermi_level_percent": {"Ga 4p": 48, "Ga 4s": 17, "Al 3p": 9, "Zn 3d": 1, "the rest": 26}, "states_at_the_fermi_level_per_eV_per_atom_of_its_element": {"Zn 3d": 0.008, "Ga 4s": 0.11, "Ga 4p": 0.31, "Al 3p": 0.22}}, "structure": {"cell": {"a": 2.837, "c": 51.1}, "sites": [["Zn", "6c", 0, 0, 0.2374], ["Ga", "6c", 0, 0, 0.1416], ["Ga", "6c", 0, 0, 0.288], ["Al", "3a", 0, 0, 0]], "relaxed_in": "r²SCAN", "starting_structure": "a calculated one from the Alexandria database"}, "ground_state": {"method": "r²SCAN", "program": "our DFT code", "energy_above_hull_meV_per_atom": 131, "magnetic_order": "none"}, "notes_on_the_results": {"notes": ["Within 1.5 eV of the Fermi level the density of states, per eV and atom and averaged over about 0.1 eV, is highest (0.40) at +0.10 eV. Within 1.5 eV of the Fermi level it is lowest (0.30) at the lower end of that range."]}, "run_times": {"this_property": ["Our DFT code, r²SCAN single point with density of states (7 atoms, 14×14×14 k-mesh, 27×27×27 k-mesh for the density of states): 45 s on 16 vCPUs (AMD EPYC)."]}}